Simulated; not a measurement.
{"material": "amorphous SiO₂/largely crystalline HfO₂ with an oxide layer of 75% Be and 25% Tb", "family": "dipole layers between amorphous silica and largely crystalline hafnia", "design": {"dopant": "Be", "codopant": "Tb", "share": 25}, "added_cations_1e14_per_cm2": {"Be": 5.44, "Tb": 1.81}, "method": "Learned potentials made this structure. NEP89 quenched the two films, and PET-MAD relaxed them, and then, with every mass set to 25 u, melted the middle of the stack at 5000 K, held it at 3200 K for 4.5 ps, cooled it to 1400 K in 9 ps and then to 100 K, and relaxed it. r²SCAN in our DFT code at 500 eV (PAW, Γ point, dipole correction) then relaxed it for up to 12 steps, towards 0.12 eV/Å. Atoms tagged 0 stayed where the potentials put them, and those tagged 2 moved as one body. The undoped stacks' and crystalline oxides' values were calculated beforehand in our DFT code, with the same PAW files. A threshold shift is the vacuum step of a blank, which is the same stack with a layer of HfO₂, less this stack's. The learned potential is poor for open 4f shells, so it melted Y in place of Tb, and only the DFT relaxation tells the two apart. There Tb is trivalent, with its 4f electrons held in the core, so their levels are left out of the gap.", "check_against_measurements": "This method missed its check: for six elements, differences between mean shifts were 0.32 V off, where 0.25 was allowed and predicting no change gives 0.44. That supports a large change's direction, and not its size. The other quantities are unchecked. No measured shift was compared for Be. No measured shift was compared for Tb.", "limits": "There is no silicon channel, gate metal or fixed charge, and the layer was put at the interface by hand. The potentials have no explicit long-range electrostatics. PET-MAD's energies favour large dipoles more than r²SCAN's do, so it probably exaggerates differences between layers. The slab's free faces can set its gap. The melt's height is fixed by an assumed volume for each oxide, which the added thickness mostly repeats.", "note": "This is one small glass. Its step scatters from glass to glass by 0.6 to 1.2 V, depending on the layer, so only the mean of many is a prediction. A state's shares are as our DFT code divides it among the atoms, and another division would give other shares.", "caution": "Some of these results are doubtful; see the notes after them.", "zero_of_the_shifts": "The blank only adds HfO₂ to HfO₂, which should shift nothing, yet its vacuum step lies 0.26 ± 0.05 V from that of the stack with no layer, for an unknown cause. So the zero of these shifts is unsure by about that much, and those from the blank were mostly more negative than the measured ones. This layer's mean shift is negative from the blank and positive from the stack with no layer, so the calculation doesn't show which way it moves a threshold.", "threshold_shift_of_all_cells_V": {"mean": -0.131, "standard_error": 0.073, "cells": 128, "mean_from_the_stack_with_no_layer": 0.133}, "r2SCAN": {"vacuum_step_hafnia_less_silica_eV": -1.581, "slab_gap_eV": 3.999, "highest_filled_state_shares": {"O": 0.91, "Si": 0.01, "Hf": 0.0, "Be": 0.03, "Tb": 0.05}, "lowest_empty_state_shares": {"O": 0.54, "Si": 0.05, "Hf": 0.36, "Be": 0.03, "Tb": 0.02}, "threshold_shift_V": -0.011, "largest_force_left_eV_per_angstrom": 0.083, "dopants": {"Be": {"effective_coordination_number": 2.85, "oxygen_bond_angstrom": 1.532, "share_of_its_oxygens_on_Si": 0.38, "share_of_its_oxygens_on_Hf": 0.69}, "Tb": {"effective_coordination_number": 4.11, "oxygen_bond_angstrom": 2.215, "share_of_its_oxygens_on_Si": 0.5, "share_of_its_oxygens_on_Hf": 0.5}}, "Si_O_Si_bridges": 40, "oxygens_on_one_Si": 16, "O_O_bonds": 0}, "structure_from_the_learned_potentials": {"cell_angstrom": [10.5, 10.5, 28.0], "elements": "O O O Si O Si O Si O O O Si Si O Si O Si O O Si O O O Si Si O O O Si Si O Si O Si O Si O Si O Si O O Si O Si O O O O Si O O O O O O O O O O Si O Si O Si O O O O O Si O O O O O Hf O Hf Hf Hf Hf O O O O Hf O O Hf O O Hf O O Hf O O Hf O O O Hf O O O O Hf O Hf Hf O O O Hf O Hf O Hf O Hf O O Hf O O O O O O O O O O Hf Hf O Hf O Hf O O Hf O O Be O O O Be Tb O O O Be O Be Be Be O Tb", "tags": "00010110010111000001011011011100011010101001101101001010110000110101000111112111221121212222221222112111212122122211121211122221211211212212211211111111111111111", "positions_angstrom": [[5.747, 2.725, 7.725], [1.735, 3.892, 5.757], [0.318, 4.396, 7.903], [6.292, 3.028, 9.23], [6.294, 5.914, 7.585], [3.737, 4.312, 10.856], [0.206, 4.304, 10.499], [0.259, 4.372, 6.276], [9.318, 0.576, 5.495], [7.301, 9.836, 18.021], [5.131, 6.697, 5.49], [10.203, 1.01, 11.733], [1.078, 4.834, 9.288], [0.778, 2.092, 12.31], [8.843, 1.992, 6.155], [10.344, 5.91, 5.872], [7.461, 5.685, 8.687], [9.013, 8.357, 6.135], [1.593, 8.544, 7.859], [5.142, 9.655, 11.716], [6.5, 4.325, 5.534], [5.304, 9.138, 10.189], [9.043, 9.762, 15.184], [5.953, 2.95, 6.136], [1.401, 7.979, 9.356], [3.714, 10.258, 12.223], [3.918, 0.04, 8.722], [9.2, 5.317, 12.425], [2.384, 3.255, 16.005], [4.115, 8.944, 9.085], [9.634, 3.344, 5.665], [9.035, 6.769, 6.337], [1.346, 0.962, 8.527], [1.748, 3.173, 13.047], [3.061, 3.501, 12.117], [6.416, 5.857, 5.956], [0.21, 8.492, 10.228], [2.049, 9.017, 6.376], [6.86, 1.762, 10.095], [10.226, 0.905, 8.558], [7.175, 6.299, 10.13], [4.352, 7.884, 7.828], [3.193, 3.701, 6.485], [1.266, 6.407, 9.173], [4.066, 6.984, 12.645], [0.735, 9.336, 5.519], [2.879, 8.375, 9.977], [5.276, 8.163, 12.555], [9.304, 1.963, 7.724], [7.154, 1.614, 11.732], [8.743, 6.346, 7.91], [9.842, 10.011, 7.831], [0.836, 4.537, 13.252], [4.4, 3.028, 5.572], [0.379, 10.077, 12.22], [3.531, 5.275, 6.966], [5.105, 3.729, 10.176], [4.33, 5.721, 11.63], [7.236, 1.981, 5.82], [2.794, 10.474, 6.484], [9.833, 9.723, 6.231], [7.792, 6.409, 5.382], [10.433, 8.951, 15.319], [8.682, 1.25, 12.262], [3.943, 6.858, 6.592], [9.946, 1.022, 10.139], [7.516, 4.09, 9.004], [8.568, 4.42, 15.344], [2.828, 7.73, 5.778], [3.059, 2.506, 7.607], [2.815, 0.906, 7.836], [6.313, 0.205, 12.17], [2.207, 2.579, 19.063], [4.266, 6.456, 14.199], [8.596, 8.611, 12.055], [9.35, 8.304, 18.977], [0.423, 5.532, 22.188], [7.53, 6.282, 14.048], [9.464, 4.273, 17.24], [0.464, 1.667, 18.457], [2.174, 8.196, 21.083], [7.421, 5.532, 22.188], [5.722, 4.623, 15.386], [7.08, 7.118, 16.894], [7.423, 6.785, 20.604], [0.894, 3.046, 16.77], [9.172, 8.196, 21.086], [4.307, 10.069, 17.641], [7.42, 4.061, 20.8], [5.669, 2.945, 21.09], [0.421, 9.311, 20.8], [9.17, 4.384, 22.615], [7.423, 0.28, 22.194], [7.42, 1.534, 20.612], [1.146, 9.946, 14.927], [0.422, 0.279, 22.194], [5.676, 9.633, 22.616], [2.172, 4.382, 22.618], [5.765, 3.433, 17.118], [5.407, 2.466, 18.846], [7.424, 9.313, 20.797], [7.457, 4.33, 17.664], [7.122, 6.126, 18.578], [2.65, 4.412, 9.683], [5.667, 1.577, 22.567], [4.012, 7.478, 16.773], [2.17, 6.825, 22.556], [0.358, 6.915, 18.283], [5.672, 6.827, 22.558], [3.92, 5.532, 22.186], [2.19, 9.473, 13.184], [3.918, 4.059, 20.798], [9.17, 9.631, 22.618], [9.173, 1.575, 22.567], [2.505, 9.242, 16.902], [9.226, 5.732, 18.615], [5.84, 8.695, 17.212], [2.169, 1.572, 22.569], [9.753, 5.704, 14.34], [5.669, 4.386, 22.612], [3.746, 1.37, 18.518], [6.469, 9.653, 15.523], [9.527, 0.334, 17.752], [2.17, 2.942, 21.093], [0.421, 6.784, 20.603], [3.922, 6.785, 20.603], [2.174, 9.63, 22.614], [6.93, 2.052, 16.301], [9.174, 6.825, 22.56], [9.506, 2.956, 18.809], [2.245, 8.153, 18.731], [0.422, 1.532, 20.611], [1.911, 5.608, 18.464], [5.617, 7.719, 19.004], [9.17, 2.944, 21.092], [3.657, 6.419, 18.571], [3.919, 1.533, 20.611], [5.674, 8.196, 21.084], [5.216, 5.19, 18.287], [3.924, 0.279, 22.194], [3.926, 9.312, 20.8], [3.295, 8.897, 14.922], [7.845, 0.374, 16.411], [0.422, 4.059, 20.801], [2.592, 7.634, 12.593], [4.314, 5.126, 15.081], [2.995, 4.728, 15.732], [0.535, 8.404, 16.753], [10.15, 7.684, 14.332], [10.437, 4.692, 11.883], [7.602, 8.51, 13.778], [2.194, 2.59, 14.494], [1.933, 0.427, 17.71], [6.81, 3.052, 12.345], [7.154, 5.178, 15.095], [0.005, 5.809, 16.382], [9.904, 8.86, 11.418], [8.807, 9.623, 18.479], [3.866, 7.546, 15.232], [3.682, 2.519, 16.766], [7.134, 5.185, 11.917]]}, "structure_after_r2SCAN": {"cell_angstrom": [10.5, 10.5, 28.0], "elements": "O O O Si O Si O Si O O O Si Si O Si O Si O O Si O O O Si Si O O O Si Si O Si O Si O Si O Si O Si O O Si O Si O O O O Si O O O O O O O O O O Si O Si O Si O O O O O Si O O O O O Hf O Hf Hf Hf Hf O O O O Hf O O Hf O O Hf O O Hf O O Hf O O O Hf O O O O Hf O Hf Hf O O O Hf O Hf O Hf O Hf O O Hf O O O O O O O O O O Hf Hf O Hf O Hf O O Hf O O Be O O O Be Tb O O O Be O Be Be Be O Tb", "tags": "00010110010111000001011011011100011010101001101101001010110000110101000111112111221121212222221222112111212122122211121211122221211211212212211211111111111111111", "positions_angstrom": [[5.747, 2.725, 7.725], [1.735, 3.892, 5.757], [0.318, 4.396, 7.903], [6.3, 3.017, 9.218], [6.294, 5.914, 7.585], [3.709, 4.302, 10.759], [0.268, 4.219, 10.456], [0.259, 4.372, 6.276], [9.318, 0.576, 5.495], [7.092, 9.755, 17.801], [5.131, 6.697, 5.49], [10.114, 0.996, 11.698], [1.097, 4.821, 9.259], [0.723, 2.068, 12.19], [8.843, 1.992, 6.155], [10.344, 5.91, 5.872], [7.461, 5.685, 8.687], [9.013, 8.357, 6.135], [1.593, 8.544, 7.859], [5.085, 9.647, 11.646], [6.5, 4.325, 5.534], [5.329, 9.136, 10.135], [8.905, 9.718, 14.97], [5.953, 2.95, 6.136], [1.413, 7.973, 9.351], [3.648, 10.263, 12.094], [3.918, 0.04, 8.722], [9.058, 5.178, 12.249], [2.223, 3.198, 15.83], [4.124, 8.945, 9.059], [9.634, 3.344, 5.665], [9.035, 6.769, 6.337], [1.346, 0.962, 8.527], [1.669, 3.169, 12.906], [3.001, 3.516, 12.012], [6.416, 5.857, 5.956], [0.222, 8.513, 10.2], [2.049, 9.017, 6.376], [6.837, 1.737, 10.072], [10.226, 0.905, 8.558], [7.105, 6.313, 10.1], [4.352, 7.884, 7.828], [3.193, 3.701, 6.485], [1.271, 6.398, 9.216], [3.95, 6.976, 12.498], [0.735, 9.336, 5.519], [2.897, 8.366, 9.958], [5.162, 8.142, 12.46], [9.304, 1.963, 7.724], [7.078, 1.577, 11.717], [8.743, 6.346, 7.91], [9.842, 10.011, 7.831], [0.731, 4.506, 13.147], [4.4, 3.028, 5.572], [0.265, 10.063, 12.179], [3.531, 5.275, 6.966], [5.117, 3.729, 10.159], [4.259, 5.732, 11.485], [7.236, 1.981, 5.82], [2.794, 10.474, 6.484], [9.833, 9.723, 6.231], [7.792, 6.409, 5.382], [10.273, 8.875, 15.112], [8.614, 1.273, 12.248], [3.943, 6.858, 6.592], [9.87, 0.987, 10.112], [7.516, 4.09, 9.004], [8.378, 4.327, 15.126], [2.828, 7.73, 5.778], [3.059, 2.506, 7.607], [2.815, 0.906, 7.836], [6.262, 0.159, 12.15], [2.002, 2.468, 18.817], [4.1, 6.403, 14.032], [8.475, 8.683, 11.848], [9.099, 8.173, 18.721], [0.203, 5.394, 21.93], [7.383, 6.218, 13.862], [9.259, 4.159, 17.012], [0.268, 1.558, 18.215], [1.954, 8.058, 20.826], [7.202, 5.394, 21.93], [5.546, 4.548, 15.164], [6.887, 7.031, 16.632], [7.203, 6.647, 20.347], [0.72, 2.95, 16.539], [8.952, 8.058, 20.829], [4.11, 9.969, 17.413], [7.2, 3.923, 20.543], [5.449, 2.807, 20.832], [0.201, 9.173, 20.543], [8.951, 4.246, 22.358], [7.204, 0.142, 21.936], [7.2, 1.396, 20.355], [1.028, 9.846, 14.791], [0.202, 0.141, 21.937], [5.457, 9.495, 22.358], [1.952, 4.244, 22.36], [5.584, 3.327, 16.884], [5.222, 2.34, 18.602], [7.205, 9.175, 20.539], [7.257, 4.244, 17.426], [6.928, 6.04, 18.32], [2.675, 4.385, 9.551], [5.447, 1.439, 22.309], [3.813, 7.387, 16.553], [1.95, 6.687, 22.298], [0.157, 6.796, 18.046], [5.452, 6.69, 22.3], [3.701, 5.394, 21.928], [2.114, 9.462, 13.036], [3.699, 3.921, 20.54], [8.95, 9.493, 22.361], [8.954, 1.437, 22.309], [2.309, 9.144, 16.695], [9.029, 5.608, 18.381], [5.654, 8.622, 16.975], [1.949, 1.434, 22.311], [9.578, 5.628, 14.161], [5.449, 4.249, 22.354], [3.55, 1.264, 18.284], [6.308, 9.594, 15.308], [9.341, 0.207, 17.542], [1.95, 2.804, 20.835], [0.202, 6.646, 20.345], [3.702, 6.647, 20.345], [1.954, 9.492, 22.356], [6.795, 1.986, 16.071], [8.954, 6.688, 22.302], [9.289, 2.826, 18.55], [2.037, 8.031, 18.506], [0.202, 1.394, 20.353], [1.705, 5.491, 18.224], [5.412, 7.611, 18.747], [8.95, 2.806, 20.834], [3.455, 6.292, 18.312], [3.699, 1.395, 20.353], [5.455, 8.058, 20.826], [5.021, 5.076, 18.049], [3.704, 0.142, 21.936], [3.707, 9.174, 20.542], [3.213, 8.879, 14.723], [7.676, 0.299, 16.199], [0.202, 3.921, 20.543], [2.473, 7.619, 12.44], [4.143, 5.076, 14.906], [2.838, 4.68, 15.594], [0.338, 8.29, 16.54], [9.979, 7.619, 14.119], [10.345, 4.616, 11.786], [7.476, 8.458, 13.579], [2.108, 2.534, 14.324], [1.736, 0.314, 17.506], [6.656, 2.975, 12.348], [6.98, 5.097, 14.896], [-0.186, 5.704, 16.163], [9.826, 8.889, 11.317], [8.588, 9.513, 18.244], [3.697, 7.498, 15.036], [3.508, 2.43, 16.561], [6.955, 5.107, 11.834]]}, "notes_on_the_results": {"known_limit": "Where our DFT code holds a lanthanide's 4f shell in the core, it uses pslibrary's PAW files with an added f projector. That projector was set by agreement with VASP, so a repeat in VASP isn't wholly independent. "}, "run_times": ["melt and quench of 2 cells with the learned potential PET-MAD, 64 runs (161 atoms): 2,638 to 6,477 s each on 4 vCPUs (AMD EPYC, Intel Xeon).", "r²SCAN relaxation in our DFT code, 128 runs (161 atoms): 132 to 972 s each on 16 vCPUs (AMD EPYC, Intel Xeon).", "HSE06 single point in our DFT code, 4 runs (161 atoms): 801 to 875 s each on 16 vCPUs (AMD EPYC, Intel Xeon)."]}